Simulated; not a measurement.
{"formula": "Co2(OH)3Br", "space_group": "C2/m", "property": "orbital make-up of the electronic states", "method": {"name": "r²SCAN+U (U = 2.3 eV on Co), with Löwdin's projections of the states", "program": "our DFT code", "known_error": "In our tests on eleven compounds of Cr to Ni, VASP's U, which acts on other orbitals than our DFT code's, gave the d states 1 to 9 points more of the valence edge, in one made the lowest empty state another band's, and moved the d states' centre up by up to 0.4 eV and the anion's p down by up to 0.6 in the five where those were compared, while another choice of orbitals often changes a share by 10 to 60% of itself."}, "notes": ["Our DFT code projects the states on free atoms' orbitals, made orthogonal by Löwdin's method, and our own script averages over energy, so counts and shares are approximate.", "A shell's centre is the mean energy of the middle 80% of its filled states, over all its element's atoms, and its marks are the means around their 10% and 90% points. Its count includes its share of the bonds, so a formally empty shell has one too.", "What a shell has below the lowest energy that is counted, as in the 2s bands of N, O and F, is left out, so its count can be short.", "Energies are from the valence-band top, and states are counted down to −12 eV. A shell may have gaps between its marks, so its centre is a mean and needn't be a level. Weight in a distant band can pull a mark far out, and the centre too.", "The U lowers the filled states of the shell that it acts on and raises the empty ones, so these figures depend on its size.", "The shares of the highest filled and the lowest empty state are means over any states that are degenerate with them. Those within 0.3 eV can differ, since a flatter band nearby can outweigh that state.", "The rest of the states lies in shells that aren't named, such as most elements' outer s, or in no orbital, as between the atoms. Most metals' empty p shells aren't projected on, so their neighbours' counts and shares take in part of that weight.", "These states are calculated without spin–orbit coupling, which would split Br 4p.", "The remaining notes are on the crystal's structure and ground state.", "In our tests on oxides, the gap in r²SCAN with a U missed measured ones by 0.5 eV on average, and was about as often too wide as too narrow.", "r²SCAN+U can choose the wrong magnetic order, or give one to a crystal that really has none.", "With a U, an order of the d orbitals can distort a crystal far more than it really does."], "caution": "The crystal's structure or ground state is in some doubt; see the notes after the results.", "values": {"filled_shells": {"Co 3d": {"electrons_per_atom": 7.2, "centre_eV": -2.86, "lower_mark_eV": -5.5, "upper_mark_eV": -0.8}, "O 2p": {"electrons_per_atom": 5.2, "centre_eV": -4.2, "lower_mark_eV": -7.3, "upper_mark_eV": -1.4}, "H 1s": {"electrons_per_atom": 0.3, "centre_eV": -6.72, "lower_mark_eV": -8.0, "upper_mark_eV": -3.4}, "Br 4p": {"electrons_per_atom": 5.6, "centre_eV": -2.56, "lower_mark_eV": -4.6, "upper_mark_eV": -1.2}}, "shares_within_0.3_eV_of_the_valence_band_top_percent": {"O 2p": 58, "Co 3d": 38, "Br 4p": 2, "the rest": 2}, "shares_within_0.3_eV_of_the_conduction_band_bottom_percent": {"Co 3d": 95, "O 2p": 3, "the rest": 1}, "shares_of_the_highest_filled_state_percent": {"O 2p": 60, "Co 3d": 39, "the rest": 1}, "shares_of_the_lowest_empty_state_percent": {"Co 3d": 98, "O 2p": 1, "the rest": 1}, "other_spins_edge_below_the_valence_band_top_eV": 0.41, "other_spins_edge_above_the_conduction_band_bottom_eV": 0.01, "top_and_bottom_have_opposite_spins": true}, "structure": {"cell": {"a": 10.522, "b": 7.024, "c": 6.313, "beta": 117.56}, "sites": [["Co", "2a", 0, 0, 0], ["Co", "2c", 0, 0, 0.5], ["Co", "4e", 0.25, 0.25, 0], ["O", "4i", 0.2303, 0, 0.1526], ["O", "8j", 0.037, 0.1907, 0.7726], ["H", "4i", 0.2727, 0, 0.3249], ["H", "8j", 0.0279, 0.2978, 0.2709], ["Br", "4i", 0.2898, 0, 0.7078]], "relaxed_in": "r²SCAN+U (U = 2.3 eV on Co)", "starting_structure": "a calculated one from the Materials Cloud three-dimensional crystals database, as copied in the data set Massive Atomic Diversity"}, "ground_state": {"method": "r²SCAN+U", "program": "our DFT code", "energy_above_hull_meV_per_atom": 0, "magnetic_order": "ferrimagnetic", "kind_of_order_is_decided_in_this_method": false}, "notes_on_the_results": {"notes": ["The remaining notes are on the crystal's structure and ground state.", "The crystal's structure is within 0.1 Å of space group R-3m.", "The crystal's relaxation began in space group R-3m with 18 atoms in the primitive cell, and didn't keep that symmetry.", "The magnetic order is undecided, since the lowest states are too close to rank with confidence.", "The gap depends on the order: in r²SCAN+U and on the same k-points, another state, with opposed spins and no net moment, has a gap that is 0.24 eV wider.", "The electrons with a U may settle in several states, and this is the lowest that a search found in this cell."]}, "run_times": {"this_property": ["Our DFT code, r²SCAN+U single point with density of states (18 atoms, 5×5×5 k-mesh, 10×10×10 k-mesh for the density of states, spin-polarised): 81 s on 16 vCPUs (AMD EPYC)."]}}